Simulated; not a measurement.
{"formula": "Rb2Pu2ZrSe6", "space_group": "C2/m", "property": "effective masses", "method": {"name": "r²SCAN+rVV10 without spin–orbit coupling or phonons, as the bare bands' conductivity masses, averaged over each edge's carriers at 300 K", "program": "The DFT code and BoltzTraP2 26.3.1", "known_error": "We have no test on magnets or on bands as narrow as its electrons', whose masses depend strongly on the functional, and whose real carriers often hop as small polarons."}, "notes": ["A carrier's mass is the harmonic mean over directions.", "The distance to the next band is the least at one k-point, among the states within 0.1 eV of the edge.", "A density-of-states mass is that of one band with both spins which would hold as many carriers.", "The moments are held in their order, which a real crystal may have lost at 300 K. Another order, even of nearly the same energy, can halve or double a heavy mass.", "Values are capped at 50 mₑ. A heavier mass is only rough, and the interpolation's noise can make it far too light.", "In reality an actinide's 5f bands are much changed by spin–orbit coupling and by correlation, which are left out, so the figures for any edge that is made of them are only a rough guide.", "Coordinates of k are in the reciprocal axes of the conventional cell.", "The remaining notes are on the crystal's structure and ground state.", "A partly filled 5f shell has several states in r²SCAN, and a calculation can end in one that is up to 0.1 eV per atom above the lowest, with another gap and another ranking of the magnetic orders.", "r²SCAN puts the filled 5f levels of plutonium too high and the empty ones too low, so the real gap may be much wider than r²SCAN's.", "r²SCAN+rVV10 can choose the wrong magnetic order, or give one to a crystal that really has none."], "caution": "Some of these results are doubtful; see the notes after them.", "values": {"electron_mass_mₑ": 5.4, "electron_masses_by_direction_mₑ": {"along b": 2.6, "along a": 6.0, "normal to the ab plane": "over 50"}, "electron_density_of_states_mass_mₑ": 3.2, "effective_density_of_conduction_states_at_300_K_per_cm3": 1.4e+20, "conduction_bottom_at": "zone-boundary point k = (0, 1, 0)", "distance_to_the_next_conduction_band_of_its_spin_eV": 0.02, "distance_to_the_conduction_bottom_of_the_other_spin_eV": 0.47, "hole_mass_mₑ": 0.63, "hole_masses_by_direction_mₑ": {"along a": 0.28, "along b": 0.86, "normal to the ab plane": 25}, "hole_density_of_states_mass_mₑ": 0.79, "effective_density_of_valence_states_at_300_K_per_cm3": 1.8e+19, "valence_top_at": "Γ", "distance_to_the_next_valence_band_of_its_spin_eV": 0.16, "distance_to_the_valence_top_of_the_other_spin_eV": 1.28}, "structure": {"cell": {"a": 7.24, "b": 12.308, "c": 8.371, "beta": 107.17}, "sites": [["Rb", "4g", 0, 0.1716, 0], ["Pu", "4h", 0, 0.3332, 0.5], ["Zr", "2c", 0, 0, 0.5], ["Se", "4i", 0.2451, 0, 0.3078], ["Se", "8j", 0.2244, 0.1561, 0.694]], "relaxed_in": "r²SCAN+rVV10", "starting_structure": "a calculated one from the Alexandria database"}, "ground_state": {"method": "r²SCAN+rVV10", "program": "dft", "energy_above_hull_meV_per_atom": 5, "magnetic_order": "ferromagnetic", "kind_of_order_is_decided_in_this_method": false}, "notes_on_the_results": {"notes": ["Electrons, whose edge lies at the zone-boundary point k = (0, 1, 0): 2.65 mₑ along b, 6.04 along a and 81 normal to the ab plane, with a harmonic mean of 5.40. Their density-of-states mass, that of one band with both spins which would hold as many carriers as all their valleys do, is 3.17 mₑ. At the edge's own wavevector, the next band of its spin lies 0.25 eV higher. Among the states within 0.1 eV of the edge, that vertical distance falls to about 0.02 eV. The other spin's edge lies about 0.47 eV higher.", "The gap of these bands, 0.48 eV, is well under HSE06's, 1.43, so a light band's mass is probably too light.", "The remaining notes are on the crystal's structure and ground state.", "The ground state's moments on plutonium are the spins alone, without the orbital moments that spin–orbit coupling brings. The real moments on plutonium, and their order, may be quite different, or they may vanish.", "The magnetic order is undecided, since the lowest states are too close to rank with confidence."]}, "run_times": {"this_property": ["r²SCAN+rVV10 single point with band energies, 6 runs (11 atoms, 144 k-points, spin-polarised): from 74 s (bands at 69 k-points) to 4.2 min (bands at 297 k-points) on 16 vCPUs, summing to 14 min.", "BoltzTraP2, band interpolation and Boltzmann transport (11 atoms, 10 bands, 641 irreducible k-points): 30 s on 4 vCPUs (Intel Xeon).", "Together these used 3.7 vCPU-hours."]}}